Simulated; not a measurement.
{"subject": "Segregation of Au to the coincidence interface of Cu(111) with Ru(0001)", "series": ["Guests at the coincidence interface of Cu(111) with Ru(0001), in which the guest changes", "Au at the interfaces of Cu (fcc), in which the other material or the faces that meet changes"], "method": "Plane-wave PAW r²SCAN, at a cutoff of 450 eV, with no spin–orbit coupling, zero-point energy or entropy. The periodic cell has 139 sites and one guest for every 0.72 nm² of the interface, 9.1 Å from its images. Its size is fixed, and its second interface, whose atoms are held, is 14.7 Å away across the Cu. The learned potential PET-MAD proposed forms at the interface from 25 starts. r²SCAN relaxed 8 of those forms, mostly the likeliest to be lowest. The perfect crystal, in a cell of 108 sites, was searched likewise. The starts had the guest both on sites and in holes, and an atom that it replaces goes to the perfect crystal. A guest beside a vacancy wasn't tried, and a large one may lie lower there. Nor was it tried on the sites of the Ru or inside that, where it may lie lower. Relaxations ran to 0.015 eV/Å, looser than the program's default, on 6 k-points with a Gaussian smearing of 0.25 eV. Each energy is a single point on 35 k-points, at a smearing of 0.15 eV, with a search for lower electronic states, extrapolated to no smearing. In those the program solves a few k-points and interpolates to the rest, which isn't its default, and the search's trials take a coarser mesh. The other cells' meshes are about as dense. The other methods are such single points on r²SCAN's lowest structures, scaled to their own volume of Cu: PBEsol (360 eV, lengths × 0.9964) and RPBE (360 eV, lengths × 1.0269). Neighbours are an element's atoms up to 1.25 times as far as its nearest. A segregation energy is a form's energy less that of the guest's lowest form in the perfect crystal, so a negative one means that the interface binds it. Whether the guest would dissolve or precipitate isn't tested.", "known_errors": "In our tests on 6 cases at interfaces, twice the area moved the lowest segregation energy by 0.04 eV on average (8% of the mean size, and at most 0.11 eV), and the change in the work of separation by 0.07 eV on average (8% of the mean size, and at most 0.18 eV). Harder searches on other potentials found a form over 0.05 eV lower, in the bulk or at the interface, in none of 20 random cases, and on the faces in 4 of 20. None of those tests had a compound wire or SiO2. ", "lab_check": "Too few measurements could be compared to pass or fail our segregation energies at interfaces. Against the only one, a loosely measured enthalpy at Al's interface with Al₂O₃, r²SCAN bound the guest too weakly, by 57% of the measured size.", "clean_interface": {"method": "r²SCAN", "surface_cells_of_wire_and_partner": [13, 12], "angle_between_their_shortest_lattice_vectors_deg": 16.1, "wire_strain_percent": 0, "partner_principal_strains_percent": [-2.7, -2.7], "wire_thickness_A": 14.7, "partner_thickness_A": 8.7, "wire_atoms_in_a_full_layer": 13, "wire_atoms_added_at_the_interface": 0, "wires_outer_layers": [{"atoms": 13, "spacing_from_the_partners_first_layer_A": 2.29}], "pairs_across_the_interface": {"Cu-Ru": {"shortest_A": 2.47, "within_3.34_A": {"pairs_per_nm2": 58.4, "mean_A": 2.85}}}, "work_of_separation_J_m2": 3.27, "work_of_parting_one_layer_within_the_wire_J_m2": 3.22, "found_by": "learned potentials' searches over translations and the number of the wire's atoms, with the lowest forms relaxed in r²SCAN. The orientation and termination were chosen, and the interface was kept sharp."}, "in_the_perfect_crystal": [{"form": "in place of Cu", "r²SCAN": {"site_without_the_guest": {"neighbours": "12 Cu at a mean 2.53 Å", "Voronoi_volume_A3": 11.4}, "guest_to_neighbours_A": {"Cu": [2.6, 2.6, 2.6, 2.6, 2.6, 2.6, 2.6, 2.6, 2.6, 2.6, 2.6, 2.6]}, "guest_Voronoi_volume_A3": 12.4, "largest_move_of_the_host_A": 0.07, "guest_Bader_charge_e": -0.59}}], "at_the_interface": [{"form": "in place of Cu, 3.2 Å from the plane", "such_places_per_nm2": 4.17, "r²SCAN": {"site_without_the_guest": {"neighbours": "12 Cu at a mean 2.54 Å", "Voronoi_volume_A3": 11.5}, "guest_to_neighbours_A": {"Cu": [2.56, 2.58, 2.58, 2.58, 2.6, 2.6, 2.6, 2.61, 2.62, 2.62, 2.62, 2.62]}, "guest_Voronoi_volume_A3": 12.4, "largest_move_of_the_host_A": 0.1, "guest_Bader_charge_e": -0.58, "segregation_energy_eV": -0.01}}, {"form": "in place of Cu, 3.2 Å from the plane", "such_places_per_nm2": 4.17, "r²SCAN": {"site_without_the_guest": {"neighbours": "12 Cu at a mean 2.53 Å", "Voronoi_volume_A3": 11.4}, "guest_to_neighbours_A": {"Cu": [2.57, 2.57, 2.57, 2.58, 2.58, 2.59, 2.6, 2.6, 2.6, 2.61, 2.62, 2.64]}, "guest_Voronoi_volume_A3": 12.4, "largest_move_of_the_host_A": 0.09, "guest_Bader_charge_e": -0.59, "segregation_energy_eV": 0.0}}, {"form": "in place of Cu, 3.2 Å from the plane", "such_places_per_nm2": 4.17, "r²SCAN": {"site_without_the_guest": {"neighbours": "12 Cu at a mean 2.53 Å", "Voronoi_volume_A3": 11.4}, "guest_to_neighbours_A": {"Cu": [2.55, 2.57, 2.58, 2.58, 2.59, 2.59, 2.6, 2.61, 2.61, 2.62, 2.63, 2.63]}, "guest_Voronoi_volume_A3": 12.4, "largest_move_of_the_host_A": 0.16, "guest_Bader_charge_e": -0.58, "segregation_energy_eV": 0.01}}, {"form": "in place of Cu, 3.2 Å from the plane", "such_places_per_nm2": 4.17, "r²SCAN": {"site_without_the_guest": {"neighbours": "12 Cu at a mean 2.53 Å", "Voronoi_volume_A3": 11.4}, "guest_to_neighbours_A": {"Cu": [2.53, 2.56, 2.57, 2.58, 2.58, 2.59, 2.6, 2.6, 2.61, 2.62, 2.63, 2.66]}, "guest_Voronoi_volume_A3": 12.3, "largest_move_of_the_host_A": 0.09, "guest_Bader_charge_e": -0.58, "segregation_energy_eV": 0.02}}, {"form": "in place of Cu, 1.1 Å from the plane", "such_places_per_nm2": 4.17, "r²SCAN": {"site_without_the_guest": {"neighbours": "9 Cu at a mean 2.54 Å and 3 Ru at a mean 2.73 Å", "Voronoi_volume_A3": 12.2}, "guest_to_neighbours_A": {"Cu": [2.51, 2.56, 2.58, 2.6, 2.6, 2.62, 2.63, 2.64, 2.64], "Ru": [2.67, 2.82, 2.92]}, "guest_Voronoi_volume_A3": 13.1, "largest_move_of_the_host_A": 0.13, "guest_Bader_charge_e": -0.57, "segregation_energy_eV": 0.06}}, {"form": "in place of Cu, 3.3 Å from the plane (the tightest site)", "such_places_per_nm2": 1.39, "r²SCAN": {"site_without_the_guest": {"neighbours": "12 Cu at a mean 2.52 Å", "Voronoi_volume_A3": 11.3}, "guest_to_neighbours_A": {"Cu": [2.57, 2.57, 2.57, 2.58, 2.59, 2.59, 2.59, 2.59, 2.6, 2.61, 2.61, 2.62]}, "guest_Voronoi_volume_A3": 12.3, "largest_move_of_the_host_A": 0.11, "guest_Bader_charge_e": -0.58, "segregation_energy_eV": 0.07}}, {"form": "in place of Cu, 1.2 Å from the plane (the roomiest site)", "such_places_per_nm2": 4.17, "r²SCAN": {"site_without_the_guest": {"neighbours": "9 Cu at a mean 2.52 Å and 1 Ru at a mean 2.47 Å", "Voronoi_volume_A3": 12.2}, "guest_to_neighbours_A": {"Cu": [2.53, 2.54, 2.57, 2.58, 2.58, 2.59, 2.6, 2.65, 2.66], "Ru": [2.57, 3.2]}, "guest_Voronoi_volume_A3": 13.3, "largest_move_of_the_host_A": 0.14, "guest_Bader_charge_e": -0.53, "segregation_energy_eV": 0.08}}], "lowest_form": {"segregation_energy_eV": {"r²SCAN": -0.01, "PBEsol": -0.02, "RPBE": -0.08}, "agreement": "In RPBE the interface binds the guest. In r²SCAN and PBEsol the value is within 0.05 eV of zero. They span 0.07 eV, or 88% of the largest."}, "cohesion": {"method": "The cell is parted between its two materials by 13 Å of vacuum, with a dipole correction, and relaxed. The change in the work of separation is the guest's energy on the faces less that in its lowest form at the interface (Rice and Wang's measure), so a positive one strengthens it and a negative one embrittles it. This is ideal brittle parting, with no plasticity, and it matters only as far as the guest gathers there. r²SCAN relaxed 4 of the potential's forms on the faces. The two materials stay joined at the cell's second interface.", "lab_check": "This sort missed its lab check, of the sign of a guest's effect on adhesion. With the guest in the lowest form that counted on either face, r²SCAN (in some cases r²SCAN+rVV10) had the right sign in 12 of 13 cases where it lowers a measured adhesion, and in 6 of 11 where it raises one (3 of 11 before we found values on oxides' faces unsound, and stopped counting them). With the guest kept on the wire's face those were 9 of 13 and 9 of 11. Most of the measurements are loose, and a bare face can be far more reactive than a real one.", "doubts": ["Some of these results are doubtful; see the notes after them."], "with_the_guest_on_the_face_of_the_wire": {"form": "in place of Cu, 0.2 Å beyond the outermost plane of the face of Cu", "r²SCAN": {"site_without_the_guest": {"neighbours": "9 Cu at a mean 2.52 Å"}, "guest_to_neighbours_A": {"Cu": [2.59, 2.59, 2.59, 2.59, 2.59, 2.59, 2.7, 2.7, 2.7]}, "largest_move_of_the_host_A": 0.08, "guest_Bader_charge_e": -0.53, "change_in_work_function_eV": 0.05, "segregation_energy_eV": -0.63}, "change_in_work_of_separation_eV_per_guest": {"r²SCAN": -0.62, "PBEsol": -0.56, "RPBE": -0.46}, "at_this_coverage": {"r²SCAN": {"J_m2": -0.14, "percent_of_the_clean_work": -4.2}}, "agreement": "The methods agree on the sign. In r²SCAN, PBEsol and RPBE it lowers the work of separation of the interface. They span 0.16 eV, or 26% of the largest."}, "with_the_guest_on_the_face_of_the_other_material": {"form": "added, 2.2 Å beyond the outermost plane of the face of Ru", "r²SCAN": {"guest_to_neighbours_A": {"Ru": [2.68, 2.69, 2.69]}, "largest_move_of_the_host_A": 0.03, "guest_Bader_charge_e": -0.26, "change_in_work_function_eV": -0.38, "segregation_energy_eV": 0.1}, "change_in_work_of_separation_eV_per_guest": {"r²SCAN": 0.11, "PBEsol": 0.22, "RPBE": -0.1}, "at_this_coverage": {"r²SCAN": {"J_m2": 0.02, "percent_of_the_clean_work": 0.7}}, "agreement": "The methods disagree on the sign. In RPBE it lowers the work of this parting, which isn't the easiest. In r²SCAN and PBEsol it raises the work of this parting, which isn't the easiest. They span 0.32 eV, or 145% of the largest."}, "notes_on_the_results": {"doubts": ["The clean Cu parts more easily within itself, so this isn't where the joint would break, and its own atoms may also gain by staying on the other face."]}}, "structure": {"about": "The lowest form at the interface, relaxed in r²SCAN, in Å, from the guest outwards. The interface is normal to z.", "cell": [[8.849, 2.189, 0.0], [-6.32, 6.568, 0.0], [0.0, 0.0, 23.36]], "atoms": "Au 0.00 0.00 0.00; Cu -1.28 -2.22 -0.08; Cu 2.58 -0.02 -0.07; Cu 1.25 2.26 -0.02; Cu -1.32 2.22 -0.01; Cu 1.30 -2.25 -0.02; Cu -1.41 -0.62 2.09; Cu -0.03 1.49 2.14; Cu 1.27 0.75 -2.15; Cu -2.62 0.00 -0.06; Cu -0.01 -1.49 -2.16; Cu 1.33 -0.82 2.11; Cu -1.31 0.73 -2.15; Cu 2.43 1.35 2.02; Cu -0.01 -2.84 2.08; Cu -0.04 2.91 -2.11; Cu 2.51 -1.47 -2.12; Cu -2.55 -1.47 -2.14; Cu -2.62 1.48 2.06; Cu -2.50 -2.80 1.94; Cu -1.15 3.67 2.04; Cu 2.49 2.93 -2.12; Cu 3.79 -2.23 -0.07; Cu 1.23 -3.66 -2.11; Cu 3.86 -0.83 1.94; Cu 3.77 0.73 -2.14; Cu -3.84 2.16 -0.03; Cu -2.57 2.90 -2.11; Cu -1.30 -3.66 -2.12; Cu 1.24 -0.73 -4.19; Cu 1.28 3.71 2.06; Cu -0.03 1.45 -4.19; Cu -3.83 0.72 -2.12; Cu 2.57 -2.98 2.08; Cu -1.29 -0.74 -4.20; Ru 1.01 0.37 4.33; Cu -3.97 -0.74 1.94; Ru -0.87 -1.53 4.34; Ru -1.49 1.05 4.32; Cu 5.04 0.00 -0.12; Cu 2.50 1.46 -4.19; Cu -0.03 -2.94 -4.18; Cu -2.56 1.45 -4.18; Ru 1.62 -2.21 4.34; Cu -5.13 0.01 -0.08; Ru 0.37 2.88 4.32; Ru -3.36 -0.76 4.33; Ru 3.52 -0.36 4.33; Cu 5.03 -1.47 -2.13; Ru 2.94 2.19 4.32; Cu 1.22 3.64 -4.18; Cu 2.49 -2.93 -4.17; Cu 3.76 -0.74 -4.19; Cu -1.31 3.63 -4.18; Cu -3.82 -0.74 -4.19; Cu -2.56 -2.93 -4.19; Cu -5.16 1.44 2.07; Ru -0.25 -4.07 4.33; Ru -4.01 1.81 4.33; Cu -0.03 -0.01 -6.26; Ru -0.46 -0.03 6.45; Cu 6.30 -2.18 -0.05; Ru 4.15 -2.94 4.33; Cu 1.23 -2.19 -6.22; Cu -6.35 2.21 -0.03; Cu 2.50 0.01 -6.25; Cu 1.22 2.18 -6.26; Cu -5.09 1.45 -4.17; Cu -2.55 -0.02 -6.25; Cu -1.31 2.17 -6.25; Cu -1.30 -2.21 -6.24; Ru 2.07 -0.76 6.44; Ru 1.44 1.81 6.44; Ru 0.18 -2.59 6.47; Ru -1.10 2.53 6.44; Ru -2.35 -1.86 6.42; Ru -2.99 0.71 6.44; Ru 6.05 -1.16 4.34; Cu 3.74 -2.20 -6.23; Cu -3.82 2.17 -6.22; Ru 3.97 1.08 6.42; Ru 2.69 -3.31 6.46; Cu 5.02 -0.01 -6.25; Ru 4.59 -1.49 6.42; Cu -5.08 -0.01 -6.24; Cu -0.05 -1.49 -8.29; Cu 1.23 0.74 -8.33; Cu -1.29 0.70 -8.33; Ru -5.51 1.44 6.46; Ru 1.02 0.34 8.60; Cu 2.47 -1.42 -8.28; Ru -0.88 -1.48 8.60; Ru -1.52 1.07 8.60; Cu -0.06 2.90 -8.33; Cu -2.56 -1.50 -8.32; Ru 1.66 -2.21 8.62; Ru 0.38 2.90 8.60; Cu 1.22 -3.66 -8.23; Cu 6.26 -2.21 -6.24; Cu -3.78 0.71 -8.28; Cu 2.51 2.90 -8.29; Cu -2.58 2.93 -8.29; Cu -6.37 2.17 -6.22; Cu 3.77 0.74 -8.32; Cu -1.34 -3.70 -8.27; Ru -3.41 -0.76 8.58; Ru 3.55 -0.39 8.58; Ru 2.91 2.16 8.60; Ru -0.26 -4.03 8.61; Ru -4.05 1.79 8.61; Cu 4.99 -1.47 -8.32; Ru 7.13 -2.21 6.44; Ru 4.18 -2.94 8.60; Cu 1.09 -0.75 -10.36; Cu -1.35 -0.80 -10.39; Cu -0.04 1.44 -10.42; Ru 6.06 -1.11 8.57; Cu -0.10 -3.06 -10.27; Ru -0.44 -0.01 10.72; Cu -2.51 1.56 -10.36; Cu 2.55 1.43 -10.39; Cu 2.41 -2.83 -10.27; Ru 2.10 -0.76 10.71; Ru 1.41 1.82 10.72; Ru 0.19 -2.53 10.70; Cu 1.30 3.52 -10.36; Cu 3.69 -0.70 -10.40; Ru -1.10 2.51 10.72; Cu -3.76 -0.73 -10.40; Cu -1.33 3.70 -10.39; Ru -2.36 -1.81 10.70; Ru -3.02 0.69 10.71; Ru 3.93 1.06 10.70; Cu -4.96 1.45 -10.27; Ru 2.72 -3.34 10.70; Ru 4.62 -1.49 10.70; Ru -5.57 1.44 10.70; Cu 6.26 -0.82 -10.40; Ru 7.11 -2.17 10.71"}, "run_times": ["relaxations with the learned potential PET-MAD, which propose the guest's sites, 3 runs (108 to 139 atoms): 115 to 306 s each on 16 vCPUs (AMD EPYC).", "r²SCAN relaxation, 15 runs (108 to 139 atoms): 80 to 626 s each on 8 vCPUs (AMD EPYC, Intel Xeon).", "r²SCAN single point, with a search for lower electronic states, in the DFT code, 10 runs (108 to 139 atoms): 354 to 1,906 s each on 16 vCPUs (AMD EPYC, Intel Xeon).", "PBEsol stresses of the perfect crystal, for its lattice, in the DFT code (1 atoms): 4 s on 16 vCPUs (AMD EPYC).", "PBEsol single point, with a search for lower electronic states, in the DFT code, 2 runs (108 atoms): 319 to 320 s each on 8 vCPUs (AMD EPYC).", "RPBE stresses of the perfect crystal, for its lattice, in the DFT code (1 atoms): 5 s on 16 vCPUs (AMD EPYC).", "RPBE single point, with a search for lower electronic states, in the DFT code, 2 runs (108 atoms): 384 to 466 s each on 8 vCPUs (AMD EPYC).", "PBEsol single point, with a search for lower electronic states, in the DFT code (139 atoms): 1,220 s on 16 vCPUs (Intel Xeon).", "PBEsol single point, with a search for lower electronic states, in the DFT code, 4 runs (139 to 140 atoms): 26 to 35 s each on one H100.", "RPBE single point, with a search for lower electronic states, in the DFT code (139 atoms): 782 s on 16 vCPUs (AMD EPYC).", "RPBE single point, with a search for lower electronic states, in the DFT code, 2 runs (139 atoms): 28 to 43 s each on one H200.", "r²SCAN relaxation, 4 runs (139 to 140 atoms): 243 to 413 s each on 16 vCPUs (AMD EPYC, Intel Xeon).", "r²SCAN relaxation (139 atoms): 13 s on one H100.", "r²SCAN single point, with a search for lower electronic states, in the DFT code, 4 runs (139 to 140 atoms): 81 to 91 s each on one H100.", "PBEsol single point, with a search for lower electronic states, in the DFT code (139 atoms): 40 s on one H200.", "RPBE single point, with a search for lower electronic states, in the DFT code, 3 runs (139 to 140 atoms): 37 to 38 s each on one H100."]}